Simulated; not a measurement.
{"formula": "Ga2O3", "crystal": "β-Ga2O3", "space_group": "C2/m", "property": "how much a point defect lowers the lattice thermal conductivity", "of": {"defect": "a vacancy on O's site", "site": "4i (0.1733, 0, 0.0629)", "charge": 2, "unpaired_electrons": 0, "masses_amu": {"O": 16.0}, "1e20_per_cm3_as_percent_of_the_atoms": 0.11}, "series": ["Defects on O's site in β-Ga2O3, at a charge of +2, as scatterers of heat", "A vacancy on O's site in β-Ga2O3, at 4i (0.1733, 0, 0.0629), at each charge, as a scatterer of heat", "A vacancy on O's site in different crystals, at a charge of +2, as a scatterer of heat"], "method": {"programs": "VASP 6.6.1 for the forces, phono3py 4.13 for three-phonon scattering and the Boltzmann equation, FourPhonon 1.3 for four-phonon scattering, and our own scripts for the sum over the three lowest branches, isotope scattering (by Tamura's formula), relaxations, force constants and T-matrix", "steps": ["The defect was relaxed in r²SCAN from only 3 starting structures, which ended within 0.01 eV of each other, and the lowest was kept, so a lower structure may have been missed. Its charge and spin were chosen to give a closed shell, and we haven't checked that this charge is the stable one at any Fermi level.", "It was relaxed in r²SCAN in supercells of 90 and 160 sites, and from r²SCAN's structure in HSE06 and in PBEsol in 90, each at that method's own lattice constants, in a uniform background charge. Its distances and stretching constants are given for the large supercell in r²SCAN, and for the small one in the other two.", "In each of those, force constants were calculated for the first neighbours of the vacant site, and for any far-moved or spin-bearing atoms and their neighbours, by moves of ±0.02 Å, with symmetry used for equivalent atoms. In r²SCAN's small supercell that was done for the nearest 20 atoms, out to about the second neighbours, and every method takes the outer ones' part from there. HSE06 and PBEsol take the change from the small supercell to the large one from r²SCAN. Further out, to about 9 Å, the change in the force constants comes from the defect's strain and the pure crystal's third-order constants.", "Each phonon's rate of scattering is the T-matrix's, which holds to all orders for one defect in an endless crystal (after Mingo and others, 2010). It's averaged over the defect's orientations, multiplied by the concentration, and added to the phonon's other rates. A rate that is given for a frequency is a weighted mean over the phonons within about 12% of it, each scaled to it as the fourth power (or within about 20% and as the square, for the pure crystal's). So near a sharp resonance it can be far from the rate at that very frequency. Mass and bonds interfere, so their separate parts don't add up to the whole. A resonance here is a frequency at which one scattering channel's phase shift rises through an odd multiple of π/2, where that channel scatters as strongly as it can. It may be sharp or very broad, and is counted only if the shift goes on by at least 0.1π before it falls back. The shifts are found with the crystal's spectrum smoothed over about 0.2% of its highest frequency, so a resonance that needs a sharper feature of that spectrum, such as a flat band's edge, isn't counted. In 200 tests on coarser grids of frequencies and wavevectors, 96% gave the same result within 3%. In the others the lowest resonance moved by up to 60%, or was found on only one grid.", "The pure crystal was relaxed in each method, at 0 K and with no thermal expansion. HSE06's was relaxed in r²SCAN with the hybrid's change in the forces and stress added, as found in a supercell of 90 atoms.", "Its harmonic force constants come from moving each atom by ±0.02 Å, in r²SCAN in a supercell of 160 atoms. HSE06's and PBEsol's are those, plus the method's own difference from r²SCAN in 90 atoms. Each supercell has one k-point, away from Γ, and a cutoff of 420 eV. The dipoles' long-range part has VASP's Born charges in PBEsol, and the electronic permittivity in r²SCAN from our DFT code. It's multiplied by 1.05 in HSE06 and 0.91 in PBEsol, as fitted to their distant force constants.", "Its third- and fourth-order constants were fitted to the forces in small, randomly shaken supercells, in r²SCAN and in PBEsol. HSE06 has no fit of its own. It takes r²SCAN's, with the third order multiplied by 0.99, the ratio of the two methods' cubic forces in one shaken supercell.", "The conductivity is the lattice's alone, with three-phonon, four-phonon and natural isotope scattering, and is a mean over directions unless one is named. Relaxation times were summed over a mesh of 2,990 wavevectors, except in the three lowest branches, which our own script summed over 6,000 distinct ones that crowd towards Γ. There the three- and four-phonon rates are interpolated, with the three-phonon ones near Γ calculated on meshes two and four times as fine. For longer waves than were calculated, both are taken to fall as the square of the frequency. What the full solution of the Boltzmann equation adds to the relaxation times' result was taken from a mesh of 126 wavevectors, and the tunnelling between branches was added."], "known_error": "This method missed our pass mark against measurements at 300 K. For 11 impurities that give few free carriers, r²SCAN's added thermal resistivity is typically off by a factor of 1.6, either way, where the mark was 1.5. The worst three are off by 2.5 to 3, and the conductivity itself typically by 22%. Of 21 pairs of their samples that differ clearly, 15 are in the right order. A twelfth impurity gave no result. No oxide is in that check. It's much worse for dopants that give free carriers. For five in Si, 3C-SiC and GaN, the measured added resistivity is typically four times r²SCAN's, and can be far more, probably because the carriers' own scattering is left out. So these values aren't those of a crystal with that many free carriers. The change in the force constants is cut off beyond the nearest atoms, in every method alike. Against r²SCAN's own forces for a frozen sound wave, on ten dopants, that put the bonds' part of the scattering off by about 10% in the middle of the acoustic band, and by a typical factor of 1.5 (2.7 at worst) at the lowest frequencies tested, either way. Against published calculations of 12 defects, r²SCAN's added resistivity is within 40% for nine. For three shallow dopants it's about two to four times smaller than theirs, which we haven't explained."}, "results": {"r²SCAN": {"mean_conductivity_at_300_K_without_free_carriers_W_per_m_K": {"pure": 19.0, "1e17 per cm³": 19.0, "1e18 per cm³": 19.0, "1e19 per cm³": 18.5, "1e20 per cm³": 15.5, "1e21 per cm³": 8.7}, "defects_per_cm3_that_lower_it_by": {"a tenth": 4.4e+19, "half": 7.5e+20}, "with_1e20_defects_per_cm3": {"fall_at_300_K_percent": 19, "added_thermal_resistivity_at_300_K_m_K_per_kW": 12, "other_conductivities_W_per_m_K": {"along a, at 300 K": {"pure": 14.1, "with_defects": 11.7}, "along b, at 300 K": {"pure": 24.5, "with_defects": 19.3}, "across a and b, at 300 K": {"pure": 18.6, "with_defects": 15.5}, "at 200 K": {"pure": 32.5, "with_defects": 23.6}, "at 400 K": {"pure": 13.6, "with_defects": 11.7}, "at 600 K": {"pure": 8.71, "with_defects": 7.92}, "with boundaries that limit free paths to 20 nm, at 300 K": {"pure": 6.17, "with_defects": 5.23}, "with boundaries that limit free paths to 100 nm, at 300 K": {"pure": 10.2, "with_defects": 8.11}, "with boundaries that limit free paths to 1000 nm, at 300 K": {"pure": 15.0, "with_defects": 11.8}}, "below_which_half_of_the_heat_is_carried_by_relaxation_times_at_300_K": {"frequency_THz": {"pure": 2.3}, "free_path_nm": {"pure": 79}}, "mean_scattering_rates_of_phonons_at_300_K_per_ns": {"1 THz": {"by_the_defects": 0.64, "in_the_pure_crystal": 16}, "1.5 THz": {"by_the_defects": 3.5, "in_the_pure_crystal": 36}, "2 THz": {"by_the_defects": 14, "in_the_pure_crystal": 63}, "3 THz": {"by_the_defects": 81, "in_the_pure_crystal": 130}, "4 THz": {"by_the_defects": 88, "in_the_pure_crystal": 210}, "6 THz": {"by_the_defects": 93, "in_the_pure_crystal": 320}}}, "lowest_resonance": {"frequency_THz": 3.2}, "the_neighbours_of_the_empty_site": [{"to": "1 Ga", "distance_Å": 2.23}, {"to": "2 Ga", "distance_Å": 2.3}, {"to": "1 Ga", "distance_Å": 2.86}], "O's_neighbours_in_the_pure_crystal": [{"to": "1 Ga", "distance_Å": 1.87, "stretching_constant_eV_per_Å2": 10.5}, {"to": "1 Ga", "distance_Å": 2.01, "stretching_constant_eV_per_Å2": 3.3}, {"to": "2 Ga", "distance_Å": 2.08, "stretching_constant_eV_per_Å2": 1.2}]}, "HSE06": {"mean_conductivity_at_300_K_without_free_carriers_W_per_m_K": {"pure": 16.4, "1e17 per cm³": 16.4, "1e18 per cm³": 16.4, "1e19 per cm³": 16.1, "1e20 per cm³": 13.8, "1e21 per cm³": 7.94}, "defects_per_cm3_that_lower_it_by": {"a tenth": 5.3e+19, "half": 9e+20}, "with_1e20_defects_per_cm3": {"fall_at_300_K_percent": 16, "added_thermal_resistivity_at_300_K_m_K_per_kW": 12, "other_conductivities_W_per_m_K": {"along a, at 300 K": {"pure": 12.1, "with_defects": 10.3}, "along b, at 300 K": {"pure": 20.9, "with_defects": 17.0}, "across a and b, at 300 K": {"pure": 16.3, "with_defects": 13.9}, "at 200 K": {"pure": 27.7, "with_defects": 20.9}, "at 400 K": {"pure": 11.8, "with_defects": 10.4}, "at 600 K": {"pure": 7.61, "with_defects": 7.04}, "with boundaries that limit free paths to 20 nm, at 300 K": {"pure": 5.65, "with_defects": 4.88}, "with boundaries that limit free paths to 100 nm, at 300 K": {"pure": 9.04, "with_defects": 7.42}, "with boundaries that limit free paths to 1000 nm, at 300 K": {"pure": 13.1, "with_defects": 10.6}}, "below_which_half_of_the_heat_is_carried_by_relaxation_times_at_300_K": {"frequency_THz": {"pure": 2.2}, "free_path_nm": {"pure": 74}}, "mean_scattering_rates_of_phonons_at_300_K_per_ns": {"1 THz": {"by_the_defects": 0.71, "in_the_pure_crystal": 21}, "1.5 THz": {"by_the_defects": 3.8, "in_the_pure_crystal": 47}, "2 THz": {"by_the_defects": 15, "in_the_pure_crystal": 82}, "3 THz": {"by_the_defects": 74, "in_the_pure_crystal": 160}, "4 THz": {"by_the_defects": 93, "in_the_pure_crystal": 280}, "6 THz": {"by_the_defects": 97, "in_the_pure_crystal": 380}}}, "lowest_resonance": {"frequency_THz": 3.3}, "the_neighbours_of_the_empty_site": [{"to": "1 Ga", "distance_Å": 2.22}, {"to": "2 Ga", "distance_Å": 2.3}, {"to": "1 Ga", "distance_Å": 2.83}], "O's_neighbours_in_the_pure_crystal": [{"to": "1 Ga", "distance_Å": 1.87, "stretching_constant_eV_per_Å2": 9.9}, {"to": "1 Ga", "distance_Å": 2.01, "stretching_constant_eV_per_Å2": 3.1}, {"to": "2 Ga", "distance_Å": 2.08, "stretching_constant_eV_per_Å2": 0.8}]}, "PBEsol": {"mean_conductivity_at_300_K_without_free_carriers_W_per_m_K": {"pure": 17.2, "1e17 per cm³": 17.2, "1e18 per cm³": 17.2, "1e19 per cm³": 16.8, "1e20 per cm³": 14.1, "1e21 per cm³": 8.0}, "defects_per_cm3_that_lower_it_by": {"a tenth": 4.7e+19, "half": 8e+20}, "with_1e20_defects_per_cm3": {"fall_at_300_K_percent": 18, "added_thermal_resistivity_at_300_K_m_K_per_kW": 13, "other_conductivities_W_per_m_K": {"along a, at 300 K": {"pure": 12.5, "with_defects": 10.4}, "along b, at 300 K": {"pure": 22.4, "with_defects": 17.9}, "across a and b, at 300 K": {"pure": 16.8, "with_defects": 14.1}, "at 200 K": {"pure": 29.1, "with_defects": 21.4}, "at 400 K": {"pure": 12.3, "with_defects": 10.7}, "at 600 K": {"pure": 7.93, "with_defects": 7.25}, "with boundaries that limit free paths to 20 nm, at 300 K": {"pure": 5.83, "with_defects": 4.97}, "with boundaries that limit free paths to 100 nm, at 300 K": {"pure": 9.48, "with_defects": 7.63}, "with boundaries that limit free paths to 1000 nm, at 300 K": {"pure": 13.8, "with_defects": 11.0}}, "below_which_half_of_the_heat_is_carried_by_relaxation_times_at_300_K": {"frequency_THz": {"pure": 2.2}, "free_path_nm": {"pure": 72}}, "mean_scattering_rates_of_phonons_at_300_K_per_ns": {"1 THz": {"by_the_defects": 0.79, "in_the_pure_crystal": 18}, "1.5 THz": {"by_the_defects": 4.3, "in_the_pure_crystal": 40}, "2 THz": {"by_the_defects": 17, "in_the_pure_crystal": 70}, "3 THz": {"by_the_defects": 88, "in_the_pure_crystal": 140}, "4 THz": {"by_the_defects": 88, "in_the_pure_crystal": 230}, "6 THz": {"by_the_defects": 91, "in_the_pure_crystal": 350}}}, "lowest_resonance": {"frequency_THz": 3.1}, "the_neighbours_of_the_empty_site": [{"to": "1 Ga", "distance_Å": 2.22}, {"to": "2 Ga", "distance_Å": 2.3}, {"to": "1 Ga", "distance_Å": 2.83}], "O's_neighbours_in_the_pure_crystal": [{"to": "1 Ga", "distance_Å": 1.87, "stretching_constant_eV_per_Å2": 9.6}, {"to": "1 Ga", "distance_Å": 2.02, "stretching_constant_eV_per_Å2": 3.2}, {"to": "2 Ga", "distance_Å": 2.08, "stretching_constant_eV_per_Å2": 1.2}]}}, "agreement": "At 300 K, 1e20 of these defects per cm³ lower the mean conductivity by 19% in r²SCAN, 16% in HSE06 and 18% in PBEsol. So the methods agree closely on the added resistivity, whose largest value is 1.06 times the smallest. The lowest resonance is at 3.2 THz in r²SCAN, 3.3 THz in HSE06 and 3.1 THz in PBEsol.", "structure": {"host": {"cell_in_Å": {"r²SCAN": {"a": 12.276, "b": 3.047, "c": 5.822, "β": 103.8}, "HSE06": {"a": 12.285, "b": 3.042, "c": 5.807, "β": 103.736}, "PBEsol": {"a": 12.273, "b": 3.049, "c": 5.811, "β": 103.733}}, "sites_in_r²SCAN": [["Ga", "4i", 0.0907, 0.0, 0.295], ["Ga", "4i", 0.3412, 0.0, 0.1853], ["O", "4i", 0.1647, 0.0, 0.6094], ["O", "4i", 0.1733, 0.0, 0.0629], ["O", "4i", 0.4963, 0.0, 0.7561]], "starting_structure": "a measured one from the Crystallography Open Database"}, "nearby_atoms_in_r²SCAN_in_Å_from_the_empty_site_with_x_along_a_and_y_in_the_plane_of_a_and_b": [["Ga", 2.1, 0.0, 0.73], ["Ga", 0.2, 1.67, -1.57], ["Ga", 0.2, -1.67, -1.57], ["O", 0.45, 0.0, -2.49], ["O", 1.99, -1.43, -0.72], ["O", 1.99, 1.43, -0.72], ["O", 1.52, -1.48, 1.81], ["O", 1.52, 1.47, 1.81], ["Ga", -2.2, 0.0, 1.84], ["O", -1.7, -1.53, -1.73], ["O", -1.7, 1.53, -1.73], ["O", -2.32, -1.55, 0.91], ["O", -2.32, 1.55, 0.91], ["O", 0.01, 3.02, -0.04], ["O", 0.01, -3.02, -0.04], ["O", -0.93, 0.0, 3.13], ["Ga", -2.71, 0.0, -2.01]]}, "notes": {"on all the methods": ["These values are for this defect alone, spread at random, with no clusters or precipitates. The higher concentrations may be far more than the crystal can dissolve.", "A charged defect comes with free carriers or with other defects that balance its charge, and their own scattering is left out, as is any heat that carriers conduct. For a shallow dopant, the free carriers can scatter more than the dopant does.", "The charge's pull on the ions is included only within the supercell. In 16 tests in r²SCAN, carrying it on to 11 Å by Coulomb's law typically raised the added resistivity by about 10% (from −4 to +21%), so it's probably a little low here, unless other charges screen that pull. The rates at the lowest frequencies typically rose by half, and at most nearly threefold, while some others fell. In 56 more tests it moved the lowest resonance by over 10% in about a tenth, and at most by a factor of two.", "Spin–orbit coupling is left out.", "In r²SCAN, the added resistivity at 1e20 per cm³ changes by 3.4% without the finest mesh of wavevectors, by relaxation times, and by 3.4% if the second neighbours' own force constants come from the strain alone.", "One of the pure crystal's shear moduli can be found from its long waves in two ways, which elasticity requires to agree. As speeds of sound, they differ by 8% in r²SCAN, probably from errors in the supercell's most distant force constants. ", "The pure crystal's own force constants and scattering rates were calculated once beforehand, in 1,291 core-hours, which the runs below leave out.", "VASP prints its BRMIX warning once in a charged cell's first, rough run, since that starts from neutral atoms' density. That one is harmless."]}, "run_times": ["r²SCAN relaxation in VASP, 6 runs (89 atoms): 992 to 1,642 s each on 16 vCPUs (AMD EPYC, Intel Xeon).", "r²SCAN force constants in VASP, 7 runs (89 atoms): 994 to 2,089 s each on 16 vCPUs (AMD EPYC, Intel Xeon).", "the change in the force constants, and the supercell's stability, 4 runs: 1 to 2 s each on 4 vCPUs (AMD EPYC, Intel Xeon).", "r²SCAN relaxation in VASP, 3 runs (159 atoms): 790 to 2,581 s each on 32 vCPUs (AMD EPYC).", "r²SCAN force constants in VASP, 8 runs (159 atoms): 1,834 to 3,758 s each on 32 vCPUs (AMD EPYC, Intel Xeon).", "the T-matrix, and the Boltzmann equation in phono3py, 3 runs: 97 to 118 s each on 16 vCPUs (Intel Xeon).", "the scattering's phase shifts, for any resonances, 3 runs: 52 to 65 s each on 16 vCPUs (AMD EPYC, Intel Xeon).", "HSE06 relaxation in VASP (89 atoms): 1,741 s on 32 vCPUs (AMD EPYC).", "HSE06 force constants in VASP, 8 runs (89 atoms): 2,610 to 3,710 s each on 32 vCPUs (AMD EPYC, Intel Xeon).", "PBEsol relaxation in VASP (89 atoms): 477 s on 16 vCPUs (AMD EPYC).", "PBEsol force constants in VASP, 2 runs (89 atoms): 686 to 3,031 s each on 16 vCPUs (AMD EPYC, Intel Xeon)."]}